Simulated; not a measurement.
{"film": "amorphous InGaZnO₄ (cooled at 3 K/ps)", "defect": "one added O", "series": "Added O atoms in amorphous InGaZnO₄ (cooled at 3 K/ps), from site to site", "method": "Plane-wave PAW DFT in our DFT code, at the one k-point (¼, ¼, ¼) and at the film's own fixed lattice. r²SCAN found the structures, with the middle of a smooth cutoff at 330 eV in the searches and then at 540 eV. HSE06, DD-PBE0 and HISS are single points at those structures, at 510 eV. DD-PBE0 has 1/ε∞ = 0.275 of exact exchange, by the film's calculated ε∞, and HISS is a double range-separated hybrid. An even number of electrons was relaxed without spin, and then tested for a lower magnetic state in r²SCAN, but in the hybrids only at a peroxide's saddles with a narrow gap. \"HSE06, relaxed\" is no single point, but has each structure converged again in HSE06. At each charge DFT relaxed starting structures about the site. Where a first round of those gave a form of the wanted sort, with an even number of electrons, a learned potential proposed more. The lowest form of that sort was taken, which needn't be the lowest in the cell. Where hops were searched, it then settled, step by step, into any lower minimum that it reaches with its charge kept, either over less than 0.2 eV or, if that minimum is no hop away, by a way no higher than its lowest hop. The film wasn't annealed about it. At −2 the added O is an oxide ion like the rest, and is taken to be the one that is left over when all O are matched to the perfect film's sites by the least movement. At 0 two O are bonded, as a peroxide. The first starts lay within about 3.5 Å of the chosen O, and were followed wherever they relaxed to. The charge −1, which has one hole within 4.2 Å of the added O, was searched from their forms. A single hole counts as trapped if two atoms have at least 0.45 of its spin in r²SCAN, by Hirshfeld's moments. r²SCAN tends to spread a hole, and to distort the film too little about it. It may find none where a hybrid would, and the hybrids' single points may bind one too weakly. That, or a missed form, would make the correlation energy U too low. So a hole was also relaxed in HSE06 directly, with the metals pushed back from one O near the defect, and the spin set there. It began from r²SCAN's lowest minimum, or from the form with no hole, and r²SCAN's starts may include its result. In \"HSE06, relaxed\", levels and comparisons between sites take the lower of the two forms, unless that hole went over 4.2 Å away. Where it's over 0.1 eV the lower, those comparisons leave out the other methods' values that involve this charge, as a film's means always do. They leave out those values in every method where HSE06's hole didn't stay at the defect, and r²SCAN's lies over 0.2 eV above one that spread or went elsewhere. A formation energy has the Fermi level at the same method's conduction edge, counts O from ½O₂ at rest, and has Kumagai and Oba's correction for a charge's images. A level (q/q′) is the Fermi level at which those charges' lowest forms tie. Unless they say otherwise, levels are counted from the same method's conduction edge in the perfect cell, with its atoms at rest, so a positive one is in the band. The valence edge is that cell's highest filled level, and a level under it means that the holes would rather be in the band. Two charges' forms may lie at different places, and what is calculated from both then includes the energy of that move. The edges are from a 2×2×2 mesh through Γ. Electrons that spread over more than a quarter of the atoms are the band's, and give no value. Atoms' charges and spins, lengths and harmonic wavenumbers are r²SCAN's, the last with all but the defect's own atoms held. A free energy adds the ideal gases, those atoms' modes and an O₂'s spin states, less the chosen O's three modes for each O of the film that those atoms include or replace, and no other change in the film's vibrations or edges. To see whether the glass itself had relaxed, each of r²SCAN's forms was undone and relaxed, which can miss a gain. A form one hop away wasn't, and may include one. It's the end of a hop that was recorded, and others may end lower. In, Ga and Zn count as bonded to O, F or N within 2.65, 2.35 and 2.5 Å, and to Cl within 0.35 more. Two anions are bonded within 2.1 Å, or 2.3 with Cl. A metal's count of O leaves out an added O₂. Its bond to O is broken or made if it passes that length by 0.15 Å on both sides. Coordinates are in Å from the middle of the defect's anions, or from the O that has most of a lone hole, as are a form's distances to the chosen site and to other forms. The film's change leaves out any atom that is added or taken out, with its bonds.", "film's_making": "The film is modelled by 8 cubic, periodic and stoichiometric cells of 168 atoms, with no surface and no hydrogen of their own. A learned potential cooled each from a melt, at 3 K/ps from 1,900 to 700 K, at no pressure. r²SCAN relaxed the cells to zero pressure, though a cube keeps a shear stress of about 1 GPa, and aged them: it put a vacancy (neutral, and +2) or a proton at each O, or a hydride beside each metal atom, relaxed, undid that and relaxed again, and kept any form that was over 0.04 eV lower with no O–O or metal–metal bond. A wider search can still find lower ones. A sputtered or ALD film isn't made so, and its structure may differ.", "known_errors": "At 30 sites of ten such defects in three compositions, r²SCAN's search was repeated with up to twice the starts and other random shakes. Of their 55 forms, 51 kept their energy within 0.05 eV. The other four differed by 0.3 to 0.5 eV (20 to 35% of r²SCAN's mean gap), two each way, so a search can miss a lower form. In cells four times as large, relaxed again in r²SCAN at the lower cutoff and with no new search, 55 formation energies moved by 0.13 eV, and 39 levels by 0.12 (root mean squares; both about 9% of that gap). Those of charged added O, of two holes and of two trapped electrons moved by up to 0.5. At the same structures, 16 r²SCAN levels differed in VASP by 0.04 eV, and 47 formation energies by 0.08 (root mean squares; 3 and 6% of that gap). From each method's conduction edge, 27 two-electron levels of added O, and of N, F or Cl in an O's place, lay on average 0.60 eV higher in r²SCAN than in the RPA with G₀W₀'s edge, and 0.42 higher in HSE06 (20 and 14% of G₀W₀'s gap). DD-PBE0's and HISS's differed from the RPA's by 2 and 4% of it (root mean squares).", "lab_check": "No energy or level of this defect in an amorphous film was compared with a measurement, so those and their trends with composition are unchecked. We found no sound measured energy of a peroxide of In, Ga or Zn. In crystals, the enthalpies of making Li₂O₂, SrO₂ and BaO₂ from their metals' oxides and O₂ were compared with measured ones, at 298 K and with r²SCAN's harmonic modes. HSE06's were too high by 0.29 eV for each added O (a root mean square; 49% of their size), which misses our bar of 0.2 eV, DD-PBE0's by 49%, HISS's by 41% and r²SCAN's by 27%. HSE06's changes between metals were off by 17% of the measured changes, within our bar of 50%. HSE06's gap of amorphous InGaZnO₄ is 21% under measured ones, and DD-PBE0's and HISS's are 8 to 9% over.", "cell": {"atoms": "In24 Ga24 Zn24 O96", "side_Å": 12.95, "film's_density_g/cm³": 5.88}, "site": "cell 2, site 92, an O that was chosen at random, apart from its cell's others", "cell's_gap_eV": {"r²SCAN": 1.56, "HSE06": 2.73, "DD-PBE0": 3.67, "HISS": 3.66, "HSE06, relaxed": 2.78}, "calculated_static_permittivity_in_the_correction": 12.8, "charges": [{"charge": "0", "starting_structures": "45", "it_is": "a peroxide ion", "bonds": ["O–O at 1.492 Å"], "its_anions": [{"atom": "O", "its_metals_(and_how_many_O_each_has)": "In at 2.19 Å (5 O), In at 2.22 Å (4 O), Zn at 2.26 Å (4 O)", "Bader_charge_e": -0.73}, {"atom": "O", "its_metals_(and_how_many_O_each_has)": "Ga at 2.10 Å (5 O), Zn at 2.11 Å (4 O)", "Bader_charge_e": -0.72}], "from_the_chosen_site_Å": 0.67, "film's_change": {"furthest_move": "Ga by 0.69 Å", "move_over_0.5_Å": "1 Ga, 1 Zn and 1 O", "bonds_broken": "1 Ga–O and 1 Zn–O", "bonds_made": "1 Ga–O"}, "atoms_within_3.5_Å_xyz": "O -0.73 -0.03 -0.17; O 0.73 0.03 0.17; In -0.33 -0.72 -2.24; Zn -0.98 2.18 0.26; Zn 0.90 0.52 2.21; Ga 1.78 1.44 -0.98; In -1.90 -0.68 1.56; O 0.54 1.14 -2.33; O -0.59 1.69 2.06; Ga 2.37 -1.58 -0.41; O 1.40 -1.78 -1.95; O -0.27 -0.97 2.82; O 3.03 0.15 -0.07; O 0.90 2.94 -0.17; O 1.95 -2.66 0.99", "its_own_atoms'_wavenumbers_cm⁻¹": [823, 531, 412, 370, 301, 226], "formation_energy_eV": {"r²SCAN": 0.79, "HSE06": 1.0, "DD-PBE0": 1.01, "HISS": 1.04, "HSE06, relaxed": 0.99}, "to_add_for_a_free_energy_eV": {"against": "0.2 bar of O₂"}}, {"charge": "−1", "starting_structures": "15, of which 1 trapped their charge on other atoms", "its_anions": [{"atom": "O", "its_metals_(and_how_many_O_each_has)": "Ga at 1.82 Å (4 O), Ga at 1.86 Å (5 O), In at 2.19 Å (6 O)", "Bader_charge_e": -1.28, "spin": 0.07}], "atoms_with_at_least_0.1_of_the_hole's_spin": [{"atom": "O", "its_metals_(and_how_many_O_each_has)": "Ga at 1.88 Å (4 O), Zn at 2.04 Å (4 O), Ga at 2.05 Å (5 O)", "Bader_charge_e": -1.05, "spin": 0.43, "is_the_defect's_own_atom": false}, {"atom": "O", "its_metals_(and_how_many_O_each_has)": "Zn at 2.06 Å (4 O), In at 2.09 Å (4 O), In at 2.13 Å (6 O)", "Bader_charge_e": -1.02, "spin": 0.43, "from_the_first_Å": 2.28, "is_the_defect's_own_atom": false}], "from_the_chosen_site_Å": 4.46, "film's_change": {"furthest_move": "O by 1.14 Å", "move_over_0.5_Å": "5 O, 3 Zn and 1 Ga", "bonds_broken": "1 In–O, 2 Ga–O and 2 Zn–O", "bonds_made": "2 Ga–O and 3 Zn–O"}, "atoms_within_3.5_Å_xyz": "O 0.00 0.00 0.00; Ga 0.27 0.61 1.70; Ga -1.35 -1.21 -0.41; In 1.78 -0.81 -0.99; O -2.43 0.46 0.12; O 0.08 -2.07 -1.55; O 1.85 1.23 -1.65; O 1.43 1.97 1.40; O 0.95 -0.94 2.49; O -1.49 -2.34 1.04; Ga -2.24 1.85 -1.13; O 3.15 -0.13 0.46; O -1.10 0.99 2.87; Ga 2.29 2.28 -0.22; O -0.79 2.70 -1.74; O 1.82 -2.76 0.31; O -2.40 -1.44 -1.91; Zn 0.31 -2.76 1.93", "formation_energy_eV": {"r²SCAN": -0.13, "HSE06": -0.01, "DD-PBE0": -0.42, "HISS": -0.44, "HSE06, relaxed": -0.05}, "of_which_the_images'_correction_in_r²SCAN_eV": 0.07, "the_hole_as_it_relaxed_in_HSE06_directly,_with_that_method's_lengths_and_spins": {"its_anions": [{"atom": "O", "its_metals_(and_how_many_O_each_has)": "Ga at 1.82 Å (4 O), Ga at 1.85 Å (5 O), In at 2.20 Å (6 O)", "spin": 0.05}], "atoms_with_at_least_0.1_of_the_hole's_spin": [{"atom": "O", "its_metals_(and_how_many_O_each_has)": "Ga at 1.87 Å (4 O), Zn at 2.03 Å (4 O), Ga at 2.12 Å (5 O)", "spin": 0.47, "is_the_defect's_own_atom": false}, {"atom": "O", "its_metals_(and_how_many_O_each_has)": "Zn at 2.08 Å (4 O), In at 2.09 Å (4 O), In at 2.12 Å (6 O)", "spin": 0.45, "from_the_first_Å": 2.2, "is_the_defect's_own_atom": false}], "from_the_chosen_site_Å": 4.46, "from_the_other_charges'_forms_Å": {"0": 3.8, "−2": 0.2}, "film's_change": {"furthest_move": "O by 1.13 Å", "move_over_0.5_Å": "1 O, 1 Zn and 1 Ga", "bonds_broken": "2 Ga–O and 1 Zn–O", "bonds_made": "1 Ga–O and 1 Zn–O"}, "formation_energy_eV": {"HSE06, relaxed": 0.19}}}, {"charge": "−2", "starting_structures": "39", "it_is": "an oxide ion", "its_anions": [{"atom": "O", "its_metals_(and_how_many_O_each_has)": "Ga at 1.81 Å (4 O), Ga at 1.86 Å (5 O), In at 2.09 Å (6 O)", "Bader_charge_e": -1.32}], "from_the_chosen_site_Å": 4.64, "film's_change": {"furthest_move": "Zn by 1.11 Å", "move_over_0.5_Å": "3 Zn, 6 O and 1 Ga", "bonds_broken": "1 In–O, 2 Ga–O and 2 Zn–O", "bonds_made": "2 Ga–O and 3 Zn–O"}, "atoms_within_3.5_Å_xyz": "O 0.00 0.00 0.00; Ga 0.10 0.69 1.67; Ga -1.50 -1.01 -0.43; In 1.66 -0.72 -1.05; O -2.45 0.61 0.09; O -0.08 -1.96 -1.62; O 1.68 1.33 -1.72; O 0.81 -0.85 2.49; O 1.24 2.08 1.38; O -1.64 -2.21 0.99; O 2.96 0.05 0.42; Ga 2.12 2.34 -0.24; O 1.68 -2.68 0.24; Zn 0.17 -2.63 1.86; O -1.28 1.05 2.84; Ga -2.40 1.95 -1.15; O -2.56 -1.33 -1.92", "its_own_atoms'_wavenumbers_cm⁻¹": [712, 609, 293], "highest_filled_Kohn–Sham_level,_where_it's_over_the_valence_edge_and_lies_at_the_defect,_from_the_conduction_edge_eV": {"r²SCAN": -1.04, "HSE06": -2.14, "DD-PBE0": -3.09, "HISS": -3.12, "HSE06, relaxed": -2.18}, "formation_energy_eV": {"r²SCAN": -1.07, "HSE06": -1.39, "DD-PBE0": -2.24, "HISS": -2.44, "HSE06, relaxed": -1.45}, "of_which_the_images'_correction_in_r²SCAN_eV": 0.37, "to_add_for_a_free_energy_eV": {"against": "0.2 bar of O₂"}}], "between_the_charges'_forms_in_r²SCAN_Å": {"0 and −1": 3.8, "0 and −2": 4.0, "−1 and −2": 0.2}, "levels_from_the_conduction_edge_eV": {"(0/−2)": {"r²SCAN": -0.93, "HSE06": -1.2, "DD-PBE0": -1.62, "HISS": -1.74, "HSE06, relaxed": -1.22}, "(0/−1)": {"r²SCAN": -0.92, "HSE06": -1.02, "DD-PBE0": -1.43, "HISS": -1.48, "HSE06, relaxed": -1.05}, "(−1/−2)": {"r²SCAN": -0.94, "HSE06": -1.38, "DD-PBE0": -1.82, "HISS": -2.0, "HSE06, relaxed": -1.4}}, "those_levels_over_the_valence_edge_eV": {"(0/−2)": {"r²SCAN": 0.63, "HSE06": 1.53, "DD-PBE0": 2.05, "HISS": 1.92, "HSE06, relaxed": 1.55}, "(0/−1)": {"r²SCAN": 0.64, "HSE06": 1.71, "DD-PBE0": 2.24, "HISS": 2.18, "HSE06, relaxed": 1.73}, "(−1/−2)": {"r²SCAN": 0.62, "HSE06": 1.35, "DD-PBE0": 1.86, "HISS": 1.66, "HSE06, relaxed": 1.38}}, "correlation_energy_U,_the_second_electron's_level_less_the_first's_eV": {"r²SCAN": -0.02, "HSE06": -0.36, "DD-PBE0": -0.39, "HISS": -0.52, "HSE06, relaxed": -0.35}, "stablest_of_these_charges_at_the_conduction_edge,_before_any_hop": {"r²SCAN": "−2", "HSE06": "−2", "DD-PBE0": "−2", "HISS": "−2", "HSE06, relaxed": "−2"}, "those_methods_agree_on_it": true, "notes": ["At charge −2, this is the form into which it settled while its hops were searched, 0.18 eV under the first search's lowest in r²SCAN."], "note_on_the_runs": "A run of rough relaxations has up to four, with the time of all and the steps of the longest.", "run_times": ["rough r²SCAN relaxations of a search, in our DFT code, 45 runs (168 to 169 atoms): 214 to 1,168 s each on 4 vCPUs (AMD EPYC, AMD EPYC 9755, Intel Xeon).", "relaxations with a learned potential, and not DFT, 2 runs (169 atoms): 5 to 7 s each on one shared H100.", "r²SCAN relaxation and single point, in our DFT code, 11 runs (168 to 169 atoms): 160 to 1,062 s each on 8 vCPUs (AMD EPYC, AMD EPYC 9755, Intel Xeon).", "single points in HSE06, DD-PBE0, HISS, with the search for lower states, in our DFT code, 5 runs (169 atoms): 42 to 141 s each on one H100.", "HSE06 relaxation and single point, in our DFT code, 8 runs (169 atoms): 23 to 79 s each on one H100.", "r²SCAN force constants by finite differences, in our DFT code, 4 runs (168 to 169 atoms): 180 to 362 s each on 8 vCPUs (AMD EPYC, AMD EPYC 9755).", "the molecule O₂ in each method, in our DFT code (2 atoms): 256 s on 8 vCPUs (AMD EPYC).", "rough r²SCAN relaxations of a search, in our DFT code (168 atoms): 53 s on 8 vCPUs (AMD EPYC).", "single points in HSE06, DD-PBE0, HISS, with the search for lower states, in our DFT code (168 atoms): 37 s on one H200.", "HSE06 relaxation and single point, in our DFT code (168 atoms): 25 s on one H200.", "single points in r²SCAN, HSE06, DD-PBE0, HISS, with the search for lower states, in our DFT code (168 atoms): 119 s on one H200.", "single points in HSE06, with the search for lower states, in our DFT code (168 atoms): 41 s on one H200."]}